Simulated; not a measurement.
{"formula": "RbCmSe2", "space_group": "R-3m", "property": "refractive index and optical absorption", "method": {"name": "r²SCAN+rVV10 by independent particles, moved to HSE06's gap, without excitons, local fields, phonons or spin–orbit coupling", "program": "dft", "known_error": "We have no test on magnets, and in our tests on 54 other crystals with direct gaps over 1.2 eV, it missed the refractive index measured below the gap by 3% on average."}, "notes": ["The onsets share the error of HSE06's gap. We have no test on such magnets, and in our tests on four magnetic dioxides of actinides HSE06 missed the measured gap by 0.3 eV on average.", "The remaining notes are on the crystal's structure and ground state.", "Nearly all the compounds of Cm from which the hull is built are copies of like elements' compounds, so a missing competing phase is likelier than usual.", "The gap in r²SCAN+rVV10 is typically 20 to 30% too narrow, by our tests.", "With spin–orbit coupling a gap in r²SCAN+rVV10 is usually too narrow, so it needn't be nearer the real one than the gap without.", "r²SCAN+rVV10 can choose the wrong magnetic order, or give one to a crystal that really has none."], "caution": "Some of these results are doubtful; see the notes after them.", "values": {"refractive_index_at_long_wavelengths": 2.33, "electronic_permittivity": 5.42, "refractive_index_at_589_nm": 2.5, "refractive_index_at_589_nm_by_polarisation": {"across c": 2.57, "along c": 2.35}, "birefringence_at_long_wavelengths": 0.154, "birefringence_at_589_nm": 0.236, "abbe_number": 8.7, "onset_of_direct_absorption_at_1_per_μm_eV": 2.84, "onset_above_band_gap_eV": 0.13, "onset_of_direct_absorption_at_10_per_μm_eV": 3.43, "direct_absorption_at_589_nm_per_μm": 0, "efficiency_of_an_ideal_solar_cell_0.5_μm_thick_by_direct_absorption_percent": 6.1}, "structure": {"cell": {"a": 4.285, "c": 23.696}, "sites": [["Rb", "3a", 0, 0, 0], ["Cm", "3b", 0, 0, 0.5], ["Se", "6c", 0, 0, 0.2337]], "relaxed_in": "r²SCAN+rVV10", "starting_structure": "a guess, made by putting other elements into another crystal's structure, with its cell estimated from like compounds, by learned potentials and a fit to DFT's volumes"}, "ground_state": {"method": "r²SCAN+rVV10", "program": "dft", "energy_above_hull_meV_per_atom": 0, "magnetic_order": "antiferromagnetic"}, "notes_on_the_results": {"notes": ["Every transition is moved up by 0.49 eV, which makes the least direct gap 2.81 eV, as in HSE06. The band gap in HSE06 is 2.71 eV, and without phonons nothing is absorbed between the two.", "The transition across r²SCAN+rVV10's least direct gap is allowed: its Kane energy 2|p|²/m is 1.06 eV, as a mean over polarisations (1.6 across c and 0.00 along c).", "Some polarisation reaches 1 per μm at 2.81 eV, and at 3.34 eV all of them do, a spread of 0.53 eV. By axis, it is first reached at 2.83 eV across c and 3.19 eV along c.", "Up to 10 eV, the mean ε₂, smoothed by 0.1 eV, has peaks of 6.4 at 3.8 eV, 6.9 at 4.3 eV and 7.4 at 6.8 eV.", "Sunlight (AM1.5G) offers 3.9 mA/cm² above the band gap of 2.71 eV, of which a film 500 nm thick on a mirror, with no reflection at its front, absorbs 2.8 by direct transitions. With only the radiative loss of a perfect absorber with that gap, a film's efficiency would be 6.1%.", "In a magnet one shift for all transitions is crude, and those within an ion's own shell, which colour many such crystals, are missing. If p, d or f levels of Cm form a band edge, spin–orbit coupling mixes them, which can shrink the spread between polarisations. r²SCAN+rVV10 misplaces the f levels of Cm, so the transitions from or to them are unreliable.", "The order of its spins splits polarisations that the given structure makes alike, so the spread of the onsets is unsure, and the birefringence may owe something to that order.", "Spin–orbit coupling, which is left out, narrows the band gap by an estimated 0.14 eV, and may move the onsets by as much. The Abbe number would be lower, with the edge so near to blue light."]}, "run_times": {"this_property": ["HSE06 single point with band energies (8 atoms, 30 k-points, bands at 7 k-points, spin-polarised): 1.9 min on 16 vCPUs (AMD EPYC).", "PBEsol+U single point (8 atoms, 12 k-points, spin-polarised): 7 s on 4 vCPUs (Intel Xeon).", "HSE06 single point (8 atoms, 30 k-points, spin-polarised): 2.4 min on 16 vCPUs (Intel Xeon).", "r²SCAN+rVV10 single point with independent-particle optics, 2 runs (8 atoms, 196 k-points, spin-polarised): 47 s (1 k-point for the optics, 40 empty bands) and 6.8 min (69 empty bands, k·p interpolation between the k-points) on 16 vCPUs (Intel Xeon).", "Together these used 3.2 vCPU-hours."]}}